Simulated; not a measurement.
{"formula": "C14H10N2NiO4S4", "space_group": "P-1", "property": "relaxed structure and formation energy", "method": {"name": "r²SCAN+rVV10", "program": "dft", "known_error": "On molecular and organic crystals with hydrogen in our tests, none with a Hubbard U, it put 14 formation energies 0.1 eV per atom below their measured enthalpies, and made volumes 5% too small, on average. Its competing phases and elements may have used any of our builds. Put on one zero, their energies agreed within 0.13 meV per atom in nine of ten, but about one magnetic run in fifty ended in another state."}, "notes": ["The hull is built from a list of measured and predicted phases of these elements, in the same method. Most of those were relaxed by a learned potential and then loosely by DFT, which in a few left the potential's cell as it was.", "In our tests the cohesive energies of 22 transition metals missed by 0.4 eV per atom on average, and a compound carries its elements' errors in proportion.", "The formation energy leaves out zero-point energy, which matters with so much hydrogen, and in our tests those of compounds rich in N–H bonds lay 0.06 to 0.19 eV per atom below their measured enthalpies.", "The cohesive energy is relative to free atoms, and not to free molecules.", "An organic compound can lie far above the hull and still keep, since its bonds change only over high barriers.", "The groups are judged by their atoms' distances, and leave out bonds to metals.", "A label such as H1 counts that element's sites, in the structure's order.", "The formation energy is relative to N₂ molecules, H₂ molecules, ferromagnetic fcc Ni, graphite, O₂ molecules and orthorhombic S₈.", "Our list of phases has no other structure of this formula, so none was compared."], "caution": "Some of these results are doubtful; see the notes after them.", "structure": {"cell": {"a": 6.966, "b": 7.985, "c": 8.104, "alpha": 78.5, "beta": 69.49, "gamma": 65.38}, "sites": [["N", "2i", 0.3031, 0.6854, 0.6272], ["H", "2i", 0.0114, 0.8492, 0.5693], ["H", "2i", 0.2161, 0.275, 0.1729], ["H", "2i", 0.3875, 0.3723, 0.9578], ["H", "2i", 0.3886, 0.7526, 0.523], ["H", "2i", 0.4125, 0.482, 0.3063], ["Ni", "1a", 0, 0, 0], ["C", "2i", 0.0396, 0.3283, 0.1942], ["C", "2i", 0.0643, 0.5375, 0.9198], ["C", "2i", 0.084, 0.744, 0.6603], ["C", "2i", 0.213, 0.2067, 0.6593], ["C", "2i", 0.2949, 0.4777, 0.8776], ["C", "2i", 0.4106, 0.555, 0.7313], ["C", "2i", 0.4087, 0.0713, 0.7245], ["O", "2i", 0.248, 0.3114, 0.5304], ["O", "2i", 0.4045, 0.9303, 0.3578], ["S", "2i", 0.0445, 0.8016, 0.2233], ["S", "2i", 0.3507, 0.9336, 0.9114]], "relaxed_in": "r²SCAN+rVV10", "before_relaxation": {"source": "a measured one from the Crystallography Open Database", "space_group": "P-1", "cell": {"a": 7.025, "b": 8.106, "c": 8.32, "alpha": 76.77, "beta": 68.57, "gamma": 64.86}, "sites": [["N", "2i", 0.3053, 0.6856, 0.6299], ["H", "2i", 0.0179, 0.8346, 0.5842], ["H", "2i", 0.1917, 0.288, 0.1708], ["H", "2i", 0.3695, 0.3853, 0.9519], ["H", "2i", 0.3822, 0.7342, 0.5379], ["H", "2i", 0.4344, 0.4829, 0.293], ["Ni", "1a", 0, 0, 0], ["C", "2i", 0.0367, 0.3289, 0.1934], ["C", "2i", 0.0653, 0.5381, 0.9195], ["C", "2i", 0.0874, 0.7436, 0.6615], ["C", "2i", 0.2145, 0.207, 0.6624], ["C", "2i", 0.2944, 0.4787, 0.8791], ["C", "2i", 0.4102, 0.556, 0.7338], ["C", "2i", 0.4107, 0.0696, 0.7265], ["O", "2i", 0.2525, 0.3119, 0.5359], ["O", "2i", 0.405, 0.9308, 0.3559], ["S", "2i", 0.0432, 0.8007, 0.2236], ["S", "2i", 0.3532, 0.9301, 0.9112]]}}, "values": {"formation_energy_eV_per_atom": -0.234, "energy_above_hull_meV_per_atom": 225, "cohesive_energy_eV_per_atom": 5.08, "band_gap_eV": 0.65, "gap_is_direct": false, "least_direct_gap_eV": 0.66, "density_g_per_cm3": 1.98, "volume_Å3_per_atom": 10.94, "magnetic_order": "none", "covalent_groups_of_non_metals_per_formula_unit": {"C10H10N2": 1, "C2O2S2": 2}, "dimensions_of_bonding": 0, "is_polar": false, "nearest_neighbours_Å": {"N–H": 1.04, "H–C": 1.08, "C–O": 1.22, "C–C": 1.37, "C–S": 1.72, "Ni–S": 2.15}, "neighbours": {"N": "1 H at 1.04 Å and 2 C at 1.34 Å (C–N–C 122°)", "H1, H2, H3 and H5": "1 C at 1.08 Å", "H4": "1 N at 1.04 Å, facing 1 O at 1.76 Å (N–H···O 153°)", "Ni": "4 S (2 at 2.15 and 2 at 2.17 Å) [NiS₄ square]", "C1 and C5": "1 H at 1.08 Å and 2 C at 1.37 to 1.40 Å (C–C–C 120°)", "C2": "3 C (2 at 1.40 and 1 at 1.47 Å)", "C3 and C6": "1 H at 1.08 Å, 1 N at 1.34 Å and 1 C at 1.37 to 1.38 Å (N–C–C 120°)", "C4 and C7": "1 O at 1.22 to 1.23 Å, 1 C at 1.53 Å and 1 S at 1.72 to 1.73 Å", "O1 and O2": "1 C at 1.22 to 1.23 Å", "S1 and S2": "1 C at 1.72 to 1.73 Å and 1 Ni at 2.15 to 2.17 Å (C–S–Ni 107 to 108°)"}, "lowest_mixture_of_other_formulas": [{"formula": "C", "share_of_atoms": 0.4}, {"formula": "(NH4)2SO4", "space_group": "Pna2_1", "share_of_atoms": 0.321, "formation_energy_eV_per_atom": -0.92, "structure_is_from": "the Materials Project"}, {"formula": "(NH4)2S5", "space_group": "P2_1/c", "share_of_atoms": 0.107, "formation_energy_eV_per_atom": -0.3, "structure_is_from": "the Materials Project"}, {"formula": "H2O", "space_group": "R-3", "share_of_atoms": 0.086, "formation_energy_eV_per_atom": -1.067, "structure_is_from": "the Materials Project"}, {"formula": "NiS2", "space_group": "Pa-3", "share_of_atoms": 0.086, "formation_energy_eV_per_atom": -0.46, "structure_is_from": "the Materials Project"}], "energy_above_that_mixture_meV_per_atom": 225}, "measured": ["Measured at 150 K: a = 7.025 Å, b = 8.106 Å, c = 8.320 Å, α = 76.77°, β = 68.57° and γ = 64.86° (Adams et al., Dalton transactions, 2006; COD 7007366). The relaxed volume is 3.7% smaller. In the measured cell, the relaxed fractional coordinates put every atom but H within 0.07 Å of its measured place, and every H within 0.19 Å. A measured place of H is often rough, above all where it was found with X-rays, which hardly see H and put it too near the atom that it is bonded to.", "Measured: volume 11.36 Å³/atom (150 K, diffraction)."], "notes_on_the_results": {"notes": ["DFT reaches this structure both by itself and after a learned potential has taken the relaxation's first steps. No distortion of lower symmetry was looked for, except any that an order of spins or orbitals brings, so the crystal may be unstable against one.", "With a gap as narrow as this crystal's, r²SCAN+rVV10 can put the wrong valley lowest, as it does in Ge.", "The strongest bonds, judged by their lengths, form separate C₁₀H₁₀N₂ and NiC₄O₄S₄ groups, and the shortest contact between those is H–O at 1.76 Å. Between atoms other than H it is N–O at 2.73 Å.", "No lower state came from starting with parallel spins.", "Other spin states of Ni were relaxed from the one that is given, of a net 0 μB per Ni, with any net moment held. They kept its symmetry, so another distortion could lower them. The state of 2 μB lies 1059 meV per Ni higher.", "The band gap is indirect, from the zone-boundary point k = (0.5, 0.5, 0) to the zone-boundary point k = (0.5, 0, 0.5). The least direct gap lies at the zone-boundary point k = (0.5, 0, 0.5). Here k is in the reciprocal axes of the conventional cell.", "In our tests on crystals of molecules, so narrow a gap in r²SCAN+rVV10 was typically 40 to 50% narrower than HSE06's."]}, "run_times": {"relaxation_and_ground_state": ["The learned potential PET-OMat, first guess at the structure, which DFT may not use (35 atoms): 21 s on 4 vCPUs (Intel Xeon).", "r²SCAN+rVV10 single point, 7 runs (35 atoms): from 7 s (36 k-points, light settings) to 44 s (120 k-points, spin-polarised) on 16 vCPUs (AMD EPYC), summing to 2.0 min.", "r²SCAN+rVV10 relaxation, 8 runs (35 atoms): from 11 s (60 k-points, 2 steps) to 92 s (60 k-points, spin-polarised, 15 steps) on 16 vCPUs (AMD EPYC), summing to 4.7 min.", "r²SCAN+rVV10 single point with band energies, 2 runs (35 atoms, 75 k-points): 17 s (bands at 37 k-points) and 24 s (bands at 204 k-points) on 16 vCPUs (AMD EPYC).", "Together these used 2.0 vCPU-hours."]}}